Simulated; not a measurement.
{"formula": "Ag7Au", "space_group": "Fm-3m", "property": "orbital make-up of the electronic states", "method": {"name": "r²SCAN, with Löwdin's projections of the states", "program": "our DFT code", "known_error": "In our tests on 61 crystals, our DFT code and VASP agreed within 0.05 eV on a centre and 1 point on a share nine times in ten, but another choice of orbitals often changes a share by 10 to 60% of itself, and typically moves a centre by 0.1 eV, or by 0.3 for an early metal's d and 0.7 for a metal's p."}, "notes": ["Our DFT code projects the states on free atoms' orbitals, made orthogonal by Löwdin's method, and our own script averages over energy, so counts and shares are approximate.", "A shell's centre is the mean energy of the middle 80% of its filled states, over all its element's atoms, and its marks are the means around their 10% and 90% points. Its count includes its share of the bonds, so a formally empty shell has one too.", "Energies are from the Fermi level, and states are counted down to −12 eV. A shell may have gaps between its marks, so its centre is a mean and needn't be a level. Weight in a distant band can pull a mark far out, and the centre too.", "Densities of states are of both spins, and are converged to about 5%, except beside narrow peaks and in dips. Those at the Fermi level are averaged over about 0.1 eV, so beside a steep edge they take in its tail.", "These states are calculated without spin–orbit coupling, which would split Au 5d."], "caution": "Some of these results are doubtful; see the notes after them.", "values": {"filled_shells": {"Ag 4d": {"electrons_per_atom": 9.9, "centre_eV": -4.76, "lower_mark_eV": -6.2, "upper_mark_eV": -3.3}, "Au 5d": {"electrons_per_atom": 9.8, "centre_eV": -4.34, "lower_mark_eV": -6.2, "upper_mark_eV": -2.9}}, "states_at_the_fermi_level_per_eV_per_atom": 0.24, "mean_states_per_eV_per_atom_in_ranges_from_the_fermi_level": {"−1.5 to 0 eV": 0.24, "−0.3 to 0 eV": 0.25, "0 to 0.3 eV": 0.27, "0 to 1.5 eV": 0.25}, "shares_at_the_fermi_level_percent": {"Ag 4d": 13, "Au 5d": 4, "the rest": 83}, "states_at_the_fermi_level_per_eV_per_atom_of_its_element": {"Ag 4d": 0.035, "Au 5d": 0.079}}, "structure": {"cell": {"a": 8.211}, "sites": [["Ag", "4a", 0, 0, 0], ["Ag", "24d", 0, 0.25, 0.25], ["Au", "4b", 0.5, 0.5, 0.5]], "relaxed_in": "r²SCAN", "starting_structure": "a calculated one from the Alexandria database"}, "ground_state": {"method": "r²SCAN", "program": "our DFT code", "energy_above_hull_meV_per_atom": 1, "magnetic_order": "none"}, "notes_on_the_results": {"notes": ["Within 1.5 eV of the Fermi level the density of states, per eV and atom and averaged over about 0.1 eV, is highest (0.29) at +0.60 eV. Within 1.5 eV of the Fermi level it is lowest (0.21) at the lower end of that range.", "The rest of the states lies in shells that aren't named, such as most elements' outer s, or in no orbital, as between the atoms. At the Fermi level it is so large that the named shells are a poor description. Most metals' empty p shells aren't projected on, so their neighbours' counts and shares take in part of that weight."]}, "run_times": {"this_property": ["Our DFT code, r²SCAN single point with density of states (8 atoms, 8×8×8 k-mesh, 14×14×14 k-mesh for the density of states): 25 s on 4 vCPUs (AMD EPYC)."]}}